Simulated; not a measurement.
{"formula": "SrGa3", "space_group": "P6_3/mmc", "property": "optical response and colour of a metal", "method": {"name": "r²SCAN", "program": "dft", "known_error": "In our tests on 21 metals, its reflectance near 633 nm missed the measured one by 4 percentage points in the median, but by 19 to 28 in copper, TiN and AuAl₂, and in an earlier test by 38 in VN."}, "notes": ["The spectrum is that of independent particles, without local fields or spin–orbit coupling. The free electrons' damping isn't calculated, but taken as 0.1 eV. The transitions between bands are smeared by 0.1 eV, and their lifetimes, which would smooth peaks and dips, are left out.", "The lowest plasmon is taken as the first energy at which ε₁ rises through zero with an ε₂ under 2, or under 5 if that zero is sharp. The strongest peak of energy loss can lie far higher. Over 8 eV ε₁ often grazes zero, so the plasmon can be many eV wide, and another zero could have counted. Its energy hasn't been tested against measurement."], "values": {"unscreened_plasma_energy_of_free_electrons_eV": 5.09, "least_unscreened_plasma_energy_over_polarisations_eV": 3.68, "polarisation_of_plasmon_and_onset": "along c", "lowest_plasmon_eV": 12.23, "interband_onset_eV": null, "reflectance_percent": {"450 nm": 56, "550 nm": 63, "633 nm": 58, "650 nm": 57}, "permittivity_at_633_nm": {"ε1": -2.6, "ε2": 15}, "dip_in_reflectance": {"wavelength_nm": 480, "reflectance_percent": 52}, "interband_ε2": {"0.5 eV": 83, "0.75 eV": 40, "1 eV": 32, "1.25 eV": 21, "1.5 eV": 21, "2 eV": 16, "3 eV": 14, "5 eV": 7.0}, "plasmonic_quality_−ε1/ε2_at_633_nm": 0.17, "colour_CIELAB": {"L*": 82, "a*": -2, "b*": 5, "C*": 5}, "sunlight_absorbed_by_an_opaque_piece_percent": 38, "daylight_through_a_10_nm_film_percent": 22, "width_of_hyperbolic_range_eV": 0.0, "absorption_of_a_small_sphere_in_water_um2_per_um3": {"400 to 700 nm": 12, "700 to 1350 nm": 5.9}, "mean_interband_ε2_from_800_to_2500_nm": 33}, "structure": {"cell": {"a": 6.967, "c": 4.423}, "sites": [["Sr", "2c", "1/3", "2/3", 0.25], ["Ga", "6h", 0.866, 0.732, 0.25]], "relaxed_in": "r²SCAN", "starting_structure": "a calculated one from the Alexandria database"}, "ground_state": {"method": "r²SCAN", "program": "dft", "energy_above_hull_meV_per_atom": 121, "magnetic_order": "none"}, "notes_on_the_results": {"notes": ["A reflectance is a flat surface's at normal incidence, and the colour is that of its mirror reflection in daylight. They and ε are means over polarisations. The film is free-standing, and the sunlight is AM1.5G. The sphere is far smaller than the wavelength, and a value for a range is a mean over photon energy. The dip is the lowest clear local minimum from 390 to 750 nm, and its place is only rough.", "The crystal is so anisotropic that the film is calculated from the whole tensor of ε, and not from its mean. The film's value is the daylight that passes through flat grains which are much wider than the wavelength, averaged over all their orientations, for unpolarised light that falls face on. A single crystal 10 nm thick would pass 20 to 24%, depending on its orientation. A film whose grains are far smaller than its thickness would pass 23%, by Bruggeman's effective medium. We haven't tested either model of the grains against a measured film, and grains of a size between them can give a value outside both.", "The free electrons' plasma energy is 5.09 eV (3.7 across c and 7.1 along c). The plasmon is given for light polarised along c, where the crystal conducts best. With the transitions between bands, the lowest plasmon lies at 12.23 eV, where that polarisation's ε₁ rises through zero and ε₂, with the free electrons' part, is 0.18.", "Up to 8 eV, the mean ε₂ of the transitions between bands has a local peak of 15 at 2.9 eV. For light polarised along c, the ε₂ of the transitions between bands is already over 1 at 0.3 eV, the lowest energy that is looked at, so no onset is given. A clear window, in which it stays under 1 just above the plasmon, is looked for only where the plasmon lies under 5 eV.", "At 633 nm, by axis, ε is 10 + 15i across c and −28 + 14i along c. Depending on the polarisation, it reflects 44% across c and 85% along c, a contrast of 41 points.", "Between 0.5 and 5 eV, a small sphere of it in water absorbs with its most prominent peak at 2.52 eV, where its cross-section for each volume is 17 μm² per μm³ and ε is 1.3 + 12i for the polarisation that absorbs most. By 5 eV that cross-section has risen further, to 80. The sphere's plasmon needs ε₁ near −3.5 and a small ε₂.", "From 1.26 eV to 2.25 eV, ε₁ is negative for one polarisation and positive for another, and that is the widest of several such stretches. But to count as hyperbolic it has to be larger in size than ε₂ in both, and no such range is 0.05 eV wide. Within that stretch it comes nearest at 1.96 eV, where ε is 10 + 16i across c and −28 + 14i along c."]}, "run_times": {"this_property": ["r²SCAN single point with independent-particle optics (8 atoms, 490 k-points, 113 bands, k·p interpolation between the k-points): 63 s on 4 vCPUs (AMD EPYC)."]}}